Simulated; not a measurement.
{"formula": "C3H9ClN2O2", "space_group": "P2_1", "property": "effective masses", "method": {"name": "r²SCAN+rVV10 without spin–orbit coupling or phonons, as the bare bands' conductivity masses, averaged over each edge's carriers at 300 K", "program": "The DFT code and BoltzTraP2 26.3.1"}, "notes": ["A carrier's mass is the harmonic mean over directions.", "The distance to the next band is the least at one k-point, among the states within 0.1 eV of the edge.", "Values are capped at 50 mₑ. A heavier mass is only rough, and the interpolation's noise can make it far too light.", "Coordinates of k are in the reciprocal axes of the conventional cell.", "The remaining notes are on the crystal's structure and ground state.", "In a crystal of molecules, the gap in r²SCAN+rVV10 was typically 35 to 45% narrower than by G₀W₀ in our tests."], "caution": "Some of these results are doubtful; see the notes after them.", "values": {"electron_mass_mₑ": 4.3, "electron_masses_by_direction_mₑ": {"along b": 1.8, "at 2° from c": 8.0, "at 2° from the normal to the bc plane": "over 50"}, "electron_density_of_states_mass_mₑ": 9.3, "effective_density_of_conduction_states_at_300_K_per_cm3": 7.1e+20, "conduction_bottom_at": "near k = (0, 0.38, 0)", "distance_to_the_next_conduction_band_eV": 0.0, "hole_mass_mₑ": 16, "hole_masses_by_direction_mₑ": {"at 20° from [10−1]": 13, "along b": 16, "at 18° from [101]": 24}, "hole_density_of_states_mass_mₑ": 22, "effective_density_of_valence_states_at_300_K_per_cm3": 2.7e+21, "valence_top_at": "zone-boundary point k = (0, 0.5, 0)", "distance_to_the_next_valence_band_eV": 0.0}, "structure": {"cell": {"a": 7.686, "b": 4.993, "c": 8.05, "beta": 96.24}, "sites": [["C", "2a", 0.0322, 0, 0.3069], ["C", "2a", 0.1187, 0.3043, 0.7297], ["C", "2a", 0.1795, 0.2782, 0.9147], ["H", "2a", 0.0773, 0.1065, 0.6832], ["H", "2a", 0.0674, 0.2119, 0.9777], ["H", "2a", 0.1972, 0.7391, 0.2055], ["H", "2a", 0.2201, 0.4044, 0.5113], ["H", "2a", 0.3401, 0.4901, 0.0651], ["H", "2a", 0.2899, 0.0419, 0.279], ["H", "2a", 0.2803, 0.1226, 0.9315], ["H", "2a", 0.3629, 0.2489, 0.6491], ["H", "2a", 0.3163, 0.5747, 0.6762], ["O", "2a", 0.0104, 0.22, 0.3722], ["O", "2a", 0.2447, 0.5285, 0.9773], ["N", "2a", 0.1855, 0.9153, 0.2652], ["N", "2a", 0.2641, 0.3918, 0.6361], ["Cl", "2a", 0.5168, 0.8972, 0.7035]], "relaxed_in": "r²SCAN+rVV10", "starting_structure": "a measured one from the Crystallography Open Database"}, "ground_state": {"method": "r²SCAN+rVV10", "program": "dft", "energy_above_hull_meV_per_atom": 132, "magnetic_order": "none"}, "notes_on_the_results": {"notes": ["Electrons, whose edge lies at a point near k = (0, 0.38, 0): 1.79 mₑ along b, 7.99 at 2° from c and 120 at 2° from the normal to the bc plane, with a harmonic mean of 4.33. Their density-of-states mass, with all bands and valleys, is 9.28 mₑ. At the edge's own wavevector, the next band lies 0.23 eV higher. Among the states within 0.1 eV of the edge, that vertical distance falls to zero.", "Two bands meet at the valence top, to within 5 meV.", "HSE06 puts the valence top at zone-boundary point k = (0.5, 0, 0), so the holes' masses may differ from these.", "The remaining notes are on the crystal's structure and ground state.", "The crystal's relaxation moved far from the starting structure."], "on_the_method": {"known_error": "We have no test on crystals of molecules or on bands as narrow as its electrons' and holes', whose masses depend strongly on the functional, and whose real carriers often hop as small polarons."}}, "run_times": {"this_property": ["r²SCAN+rVV10 single point with band energies, 7 runs (34 atoms, 32 k-points): from 7 s (bands at 1 k-point) to 35 s (bands at 320 k-points) on 16 vCPUs (AMD EPYC), summing to 2.3 min.", "BoltzTraP2, band interpolation and Boltzmann transport (34 atoms, 10 bands, 792 irreducible k-points): 28 s on 4 vCPUs (AMD EPYC).", "Together these used 39 vCPU-minutes."]}}